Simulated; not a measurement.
{"formula": "Ba3PdAs4", "space_group": "Immm", "property": "Bader charges", "method": {"name": "r²SCAN+rVV10, with Bader's analysis of the density", "program": "our DFT code", "known_error": "In our tests on over 100 crystals, our DFT code's and VASP's mean charges of an element differed by 0.01 e in the median, and by about 0.3 e at most, in perchlorates, where our DFT code's match a calculation with all the electrons."}, "notes": ["A Bader charge is not an oxidation state: in a salt it's usually smaller, and in an alloy it also counts how the atoms share the space.", "Our own script averages the atoms' charges, and gives any maximum of the density on a bond between two like atoms of a non-metal or metalloid to those atoms.", "Electrons between the atoms, as in an electride, count as an atom's unless the density has a maximum there."], "structure": {"cell": {"a": 5.094, "b": 5.82, "c": 16.267}, "sites": [["Ba", "2a", 0, 0, 0], ["Ba", "4j", 0.5, 0, 0.3076], ["Pd", "2c", 0.5, 0.5, 0], ["As", "8l", 0, 0.2846, 0.3839]], "relaxed_in": "r²SCAN+rVV10", "starting_structure": "a calculated one from the Alexandria database"}, "values": {"mean_charges_e": {"Ba": 1.3, "Pd": -0.29, "As": -0.9}, "mean_basin_volumes_Å3": {"Ba": 29.3, "Pd": 25.6, "As": 31.9}}, "ground_state": {"method": "r²SCAN+rVV10", "program": "our DFT code", "energy_above_hull_meV_per_atom": 67, "magnetic_order": "none"}, "run_times": {"this_property": ["Our DFT code, r²SCAN+rVV10 single point with Bader charges (8 atoms, 392 k-points): 17 s on 16 vCPUs (Intel Xeon)."]}}